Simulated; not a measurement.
{"film": "amorphous In₂O₃", "defect": "one H in an oxygen vacancy", "method": "Plane-wave PAW DFT in VASP 6.6.1, with the potentials In_d, Ga_d_GW, Zn, O and H, at 450 eV, in a periodic amorphous cell of about 72 metal atoms, made self-consistent at the one k-point (¼, ¼, ¼). Each run begins with a rough one in PBEsol, which in a charged cell gives a BRMIX warning, as it starts from neutral atoms. Every run is a single point at a structure that r²SCAN relaxed in our DFT code, in a cell that a learned potential had quenched. A defect's structure is a minimum from a search about one site. It needn't be the lowest there, nor its charge the stable one. The cell has one defect for about 100 O, and a uniform background cancels any charge. Its O are matched to the perfect film's by the least movement, which also names any vacant site, and a distance from the defect is from the nearest of that site and its H. r²SCAN and LAK are meta-GGAs, and HSE06 is a screened hybrid. A quadrupole coupling, as NMR sees it, is C_Q = eQV_zz/h, where V_zz is the largest principal value in size of the electric field gradient at the nucleus, with the atoms at rest and no spin. η is that tensor's asymmetry, from 0 to 1, and near 1 the sign of C_Q means little. Q is 2.85783 for ²H, −25.58 for ¹⁷O, 772 for ¹¹⁵In, 107 for ⁷¹Ga and 122 for ⁶⁷Zn, in mb (Pyykkö, Mol. Phys. 116, 1328, 2018), the last good to 8%. The cores are frozen, so their polarisation is left out. The atoms described are any H, any hydroxyl's O, the nearest metal to any H on metal and, where electrons are trapped, the nearby metal or pair of metals whose spheres gain most s electrons in r²SCAN. Beside an H, those must also match the metals that hold the electrons in our DFT code. If that leaves no O or no metal, the most changed one is added, which is that within 4 Å whose 1s level the defect moves most, up or down. In, Ga and Zn count as bonded to O within 2.65, 2.35 and 2.5 Å, and to H within 2.45, 2.2 and 2.25, and H to O within 1.3.", "film's_making": "The film is modelled by 7 cubic, periodic and stoichiometric cells of 180 atoms, with no surface and no hydrogen of their own. A learned potential cooled each from a melt, at 30 K/ps from 1,900 to 700 K, at no pressure. Most compositions were cooled more slowly, but those like this one then tend to crystallise. 5 more of this film's cells were dropped for beginning to crystallise. r²SCAN relaxed the cells to zero pressure, though a cube keeps a shear stress of about 1 GPa, and aged them: it put a vacancy (neutral, and +2) or a proton at each O, or a hydride beside each metal atom, relaxed, undid that and relaxed again, and kept any form that was over 0.04 eV lower with no O–O or metal–metal bond. A wider search can still find lower ones. A sputtered or ALD film isn't made so, and its structure may differ.", "known_errors": "Against PySCF's r²SCAN with all electrons in 11 small molecules, the gradients at In, Ga and Zn were on average 10 to 12% too small with the usual potentials, and 2 to 4% with semicore ones, which free the next s and p shells. With either they were about 4% too small at O, and 3% too large at H. In four cells of amorphous InGaZnO₄, semicore potentials raised In's by 10%, Ga's by 9% and Zn's by 4%. No value here is corrected for that. In five defects' cells with the usual potentials, a cutoff of 600 eV or four k-points moved an element's in r²SCAN by under 1% on average. No larger cell was tried, and no second code has repeated a film.", "lab_check": "Against seven measured couplings of Zn, Ga and O in crystalline oxides and hydroxides, r²SCAN's median miss was 20%, which misses our bar of 15%, LAK's 20% and HSE06's 18%. r²SCAN's were 20 to 26% too small at three Ga, 43% at the one Zn, and up to 17% too large at three O. With semicore potentials, which we tried afterwards, its median miss was 18%. We found none at In or H, or in a film.", "series": "Quadrupole couplings: single H atoms in oxygen vacancies in amorphous In₂O₃", "cell": {"name": "cell 1, site 115", "atoms_with_no_defect": "In72 O108", "side_Å": 13.46, "film's_density_g/cm³": 6.77}, "charge": "+1", "hydrogen_is": "H on metal", "metals_about_the_vacant_site_in_the_perfect_film": "In3", "atoms_within_4_Å_of_the_defect_or_described_below,_by_their_numbers_in_this_cell,_xyz_in_Å": "the vacant site: -0.71 0.03 -1.48; H 179: 0.00 0.00 0.00; O 129: -0.75 -0.84 -2.68; In 50: -1.33 -1.18 -0.63; In 6: 0.45 1.70 -0.56; In 37: -1.77 0.81 -3.44; O 108: -2.78 0.24 -0.18; O 157: -0.45 2.33 -2.33; O 173: 1.70 -1.23 1.63; In 43: 0.98 0.51 2.51; O 138: 2.52 1.06 -0.87; O 124: 1.39 2.16 1.32; O 97: 1.65 -2.01 -1.32; O 147: -0.97 1.22 2.53; O 146: -1.68 -2.12 1.34; In 3: 1.15 -1.65 -3.27; O 78: -0.99 3.12 0.28; In 19: 3.16 -0.94 -0.17; O 91: -1.88 -3.08 -1.21; In 38: -2.51 1.79 1.30; O 126: -3.24 2.03 -2.65; In 30: -0.09 -2.52 2.59; O 120: 1.99 0.13 -3.95; In 4: -4.53 0.98 -1.23; O 140: -0.92 1.32 -5.21; In 67: -2.24 3.69 -1.38; O 106: -3.19 -0.39 -4.59", "about_this_form": ["The film doesn't go back once this defect is undone, so its changes include a lasting rearrangement."], "nuclei": [{"nucleus": "²H of atom 179", "is": "an H on metal", "neighbours_(and_how_many_O_each_metal_has)": "In at 1.85 Å (5 O), In at 1.89 Å (4 O); nearest O at 2.66 and 2.80 Å", "C_Q_MHz": {"r²SCAN": 0.063, "LAK": 0.065, "HSE06": 0.065}, "η": {"r²SCAN": 0.33, "LAK": 0.34, "HSE06": 0.33}}, {"nucleus": "¹⁷O of atom 157", "is": "the most changed O within 4 Å", "neighbours_(and_how_many_O_each_metal_has)": "In at 2.09 Å (5 O), In at 2.18 Å (5 O), In at 2.29 Å (5 O), In at 2.45 Å (7 O)", "from_the_defect_Å": 2.47, "in_the_perfect_film": "In at 2.09 Å (5 O), In at 2.12 Å (5 O), In at 2.23 Å (7 O)", "moved_from_there_Å": 0.41, "in_the_perfect_film_in_r²SCAN": {"C_Q_MHz": 2.26, "η": 0.78}, "C_Q_MHz": {"r²SCAN": 3.05, "LAK": 2.86, "HSE06": 3.17}, "η": {"r²SCAN": 0.3, "LAK": 0.3, "HSE06": 0.32}}, {"nucleus": "¹¹⁵In of atom 6", "is": "the nearest metal to an H on metal", "neighbours": "O at 2.09, 2.14, 2.19, 2.19 and 2.64 Å; H at 1.85 Å; nearest metal In at 3.12 Å", "from_the_defect_Å": 1.85, "in_the_perfect_film": "O at 2.05, 2.09, 2.16, 2.21 and 2.21 Å; nearest metal In at 3.22 Å", "moved_from_there_Å": 0.2, "in_the_perfect_film_in_r²SCAN": {"C_Q_MHz": 157, "η": 0.99}, "C_Q_MHz": {"r²SCAN": -210, "LAK": -206, "HSE06": -221}, "η": {"r²SCAN": 0.61, "LAK": 0.6, "HSE06": 0.61}}], "other_atoms_within_4_Å": {"columns": "the atom (and its neighbours), its distance from the defect in Å, C_Q in MHz in the perfect film in r²SCAN, the same here in r²SCAN, LAK and HSE06, and η here in r²SCAN", "rows": ["O 129 (In3) 1.48 -2.99 5.42 4.99 5.72 0.50", "In 50 (4 O and 1 H, was 5 O) 1.60 -229 220 215 232 0.80", "In 37 (5 O) 2.37 178 144 144 152 0.84", "O 108 (In3, was In4) 2.45 1.02 4.14 3.83 4.44 0.48", "O 173 (In4, was In3) 2.66 3.47 4.17 3.92 4.43 0.22", "In 43 (5 O) 2.74 147 -140 -140 -147 0.21", "O 138 (In4) 2.87 -1.04 1.03 0.94 1.11 0.43", "O 124 (In4) 2.89 -1.57 -1.97 -1.86 -2.07 0.20", "O 97 (In3) 2.92 5.22 4.21 3.78 4.52 0.13", "O 147 (In3, was In4) 2.97 -2.05 3.76 3.39 4.06 0.70", "O 146 (In4) 3.02 -1.59 2.07 1.85 2.23 0.57", "In 3 (5 O, was 4 O) 3.08 186 159 157 166 0.71", "O 78 (In4) 3.28 -1.75 -2.47 -2.36 -2.57 0.75", "In 19 (6 O, was 5 O) 3.31 267 149 148 158 0.67", "O 91 (In3) 3.32 5.29 5.23 4.75 5.55 0.58", "In 38 (6 O) 3.35 246 231 230 245 0.33", "O 126 (In4) 3.43 -2.07 1.85 1.73 1.95 0.93", "In 30 (6 O) 3.62 -127 203 201 212 0.52", "O 120 (In4) 3.66 -2.98 3.14 2.97 3.27 0.81", "In 4 (5 O) 3.94 381 275 271 290 0.63", "O 140 (In3) 3.96 4.77 3.47 3.12 3.74 0.38", "In 67 (7 O) 3.97 -144 224 222 234 0.37", "O 106 (In4) 4.00 2.43 -2.10 -1.94 -2.27 0.88"]}, "run_times": ["r²SCAN ground state, with core levels and field gradients, in VASP, 2 runs (180 atoms): 620 to 736 s each on 16 vCPUs (AMD EPYC, Intel Xeon).", "LAK ground state, with core levels and field gradients, in VASP (180 atoms): 706 s on 16 vCPUs (AMD EPYC).", "HSE06 ground state, with core levels and field gradients, in VASP (180 atoms): 2,869 s on 16 vCPUs (AMD EPYC)."]}